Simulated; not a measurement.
{"formula": "La4Rh2Au", "space_group": "I-42d", "property": "plasma frequency and Fermi velocity", "method": {"name": "r²SCAN", "program": "The DFT code and BoltzTraP2 26.3.1", "known_error": "In our tests on 28 metals, its plasma frequencies missed the measured ones by 13% in the median and were mostly too high, most of all in the magnets Fe and FeSn, at 1.7 and 2.6 times the measured."}, "notes": ["BoltzTraP2 interpolated the bands from 936 irreducible k-points. The sums over the Fermi surface are at 300 K, without spin–orbit coupling. The plasma frequency is Drude's, unscreened. All electrons are taken to have one mean free path λ, which isn't calculated. Correlations that make electrons heavier are left out."], "structure": {"cell": {"a": 9.289, "c": 8.838}, "sites": [["La", "16e", 0.0593, 0.1881, 0.3302], ["Rh", "8d", 0.3669, 0.25, 0.125], ["Au", "4a", 0, 0, 0]], "relaxed_in": "r²SCAN", "starting_structure": "a calculated one from the Alexandria database"}, "values": {"plasma_frequency_eV": 1.92, "rms_fermi_velocity_1e5_m_per_s": 1.98, "resistivity_times_mean_free_path_1e-16_ohm_m2": 29.6, "lowest_plasma_frequency_eV": 1.82, "highest_plasma_frequency_eV": 1.97, "resistivity_times_mean_free_path_along_best_axis_1e-16_ohm_m2": 28.0, "resistivity_times_mean_free_path_along_worst_axis_1e-16_ohm_m2": 33.7}, "ground_state": {"method": "r²SCAN", "program": "dft", "energy_above_hull_meV_per_atom": 8, "magnetic_order": "none"}, "notes_on_the_results": {"notes": ["The plasma frequency is 1.97 eV in the ab plane and 1.82 along c, with a root mean square of 1.92. On their own k-mesh, these sums have 0.98 states per eV and atom at the Fermi level.", "The resistivity times λ is 28.0 × 10⁻¹⁶ Ω m² in the ab plane and 33.7 along c, with a harmonic mean of 29.6."]}, "run_times": {"this_property": ["r²SCAN single point with band energies, 9 runs (14 atoms, 5×5×5 k-mesh): from 19 s (bands at 27 k-points) to 2.5 min (bands at 936 k-points) on 16 vCPUs (AMD EPYC), summing to 10 min.", "BoltzTraP2, band interpolation and Boltzmann transport, 5 runs (14 atoms, 8 bands): from 3 s (150 irreducible k-points) to 10 s (936 irreducible k-points) on 4 vCPUs (AMD EPYC), summing to 25 s.", "Together these used 2.8 vCPU-hours."]}}